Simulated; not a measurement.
{"formula": "Li3ZrV2S6", "space_group": "C2/m", "property": "effective masses", "method": {"name": "r²SCAN without spin–orbit coupling or phonons, as the bare bands' conductivity masses, averaged over each edge's carriers at 300 K", "program": "The DFT code and BoltzTraP2 26.3.1"}, "notes": ["A carrier's mass is the harmonic mean over directions.", "The distance to the next band is the least at one k-point, among the states within 0.1 eV of the edge.", "The masses are averaged over magnetic domains.", "The moments are held in their order, which a real crystal may have lost at 300 K. Another order, even of nearly the same energy, can halve or double a heavy mass.", "Values are capped at 50 mₑ. A heavier mass is only rough, and the interpolation's noise can make it far too light.", "The remaining notes are on the crystal's structure and ground state.", "r²SCAN can choose the wrong magnetic order, or give one to a crystal that really has none."], "caution": "Some of these results are doubtful; see the notes after them.", "structure": {"cell": {"a": 6.211, "b": 10.597, "c": 6.459, "beta": 108.77}, "sites": [["Li", "2a", 0, 0, 0], ["Li", "4g", 0, 0.3293, 0], ["Zr", "2d", 0, 0.5, 0.5], ["V", "4h", 0, 0.1569, 0.5], ["S", "4i", 0.2413, 0, 0.7437], ["S", "8j", 0.2534, 0.1723, 0.2669]], "relaxed_in": "r²SCAN", "starting_structure": "a calculated one from the Alexandria database"}, "values": {"electron_mass_mₑ": 24, "electron_masses_by_direction_mₑ": {"along b": 14, "at 8° from a": 26, "at 8° from the normal to the ab plane": "over 50"}, "electron_density_of_states_mass_mₑ": 13, "effective_density_of_conduction_states_at_300_K_per_cm3": 1.1e+21, "distance_to_the_next_conduction_band_of_its_spin_eV": 0.64, "hole_mass_mₑ": 2.7, "hole_masses_by_direction_mₑ": {"at 18° from a": 1.8, "along b": 3.1, "at 18° from the normal to the ab plane": 3.9}, "hole_density_of_states_mass_mₑ": 2.6, "effective_density_of_valence_states_at_300_K_per_cm3": 1.1e+20, "distance_to_the_next_valence_band_of_its_spin_eV": 0.11}, "ground_state": {"method": "r²SCAN", "program": "dft", "energy_above_hull_meV_per_atom": 0, "magnetic_order": "antiferromagnetic"}, "notes_on_the_results": {"notes": ["Electrons: 13.8 mₑ along b, 25.7 at 8° from a and 81 at 8° from the normal to the ab plane, with a harmonic mean of 24.2. Their density-of-states mass, with all bands and valleys, is 12.7 mₑ. At the edge's own wavevector, the next band of its spin lies 0.86 eV higher. Among the states within 0.1 eV of the edge, that vertical distance falls to about 0.64 eV.", "The gap of these bands, 0.38 eV, is well under HSE06's, 1.12, but HSE06 can overstate the gaps of such compounds, so either may be the nearer.", "The real crystal may be a metal, without these band edges.", "The magnetic cell is twice as large as the crystal's primitive cell. That folds the bands, so the next band can be the same one, brought from another wavevector.", "The remaining notes are on the crystal's structure and ground state.", "In its magnetic order, a distortion strains the crystal by up to 0.2% and shifts atoms by up to 0.02 Å, which is averaged out in the structure that is given.", "Without a U, the gap in r²SCAN of a compound with moments on an open d shell can be several times too narrow."], "on_the_method": {"known_error": "We have no test on magnets or on bands as narrow as its electrons', whose masses depend strongly on the functional, and whose real carriers often hop as small polarons."}}, "run_times": {"this_property": ["r²SCAN single point with band energies, 5 runs (24 atoms, 96 k-points, spin-polarised): from 34 s (bands at 32 k-points) to 3.6 min (bands at 320 k-points) on 16 vCPUs (Intel Xeon), summing to 8.3 min.", "BoltzTraP2, band interpolation and Boltzmann transport (24 atoms, 10 bands, 361 irreducible k-points): 7 s on 4 vCPUs (AMD EPYC).", "Together these used 2.2 vCPU-hours."]}}